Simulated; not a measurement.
{"formula": "C13H9CoNO5", "space_group": "Imma", "property": "orbital make-up of the electronic states", "method": {"name": "r²SCAN+rVV10, with Löwdin's projections of the states", "program": "our DFT code", "known_error": "In our tests on 61 crystals, our DFT code and VASP agreed within 0.05 eV on a centre and 1 point on a share nine times in ten, but another choice of orbitals often changes a share by 10 to 60% of itself, and typically moves a centre by 0.1 eV, or by 0.3 for an early metal's d and 0.7 for a metal's p."}, "notes": ["Our DFT code projects the states on free atoms' orbitals, made orthogonal by Löwdin's method, and our own script averages over energy, so counts and shares are approximate.", "A shell's centre is the mean energy of the middle 80% of its filled states, over all its element's atoms, and its marks are the means around their 10% and 90% points. Its count includes its share of the bonds, so a formally empty shell has one too.", "Energies are from the valence-band top, and states are counted down to −12 eV. A shell may have gaps between its marks, so its centre is a mean and needn't be a level. Weight in a distant band can pull a mark far out, and the centre too.", "The shares of the highest filled and the lowest empty state are means over any states that are degenerate with them. Those within 0.3 eV can differ, since a flatter band nearby can outweigh that state.", "The rest of the states lies in shells that aren't named, such as most elements' outer s, or in no orbital, as between the atoms. Most metals' empty p shells aren't projected on, so their neighbours' counts and shares take in part of that weight.", "The remaining notes are on the crystal's structure and ground state.", "Without a U, the gap in r²SCAN+rVV10 of a compound with moments on an open d shell can be several times too narrow.", "r²SCAN+rVV10 can choose the wrong magnetic order, or give one to a crystal that really has none."], "caution": "Some of these results are doubtful; see the notes after them.", "values": {"filled_shells": {"N 2p": {"electrons_per_atom": 2.2, "centre_eV": -8.15, "lower_mark_eV": -10.2, "upper_mark_eV": -3.5}, "H 1s": {"electrons_per_atom": 0.6, "centre_eV": -7.52, "lower_mark_eV": -10.6, "upper_mark_eV": -5.0}, "Co 3d": {"electrons_per_atom": 7.2, "centre_eV": -2.16, "lower_mark_eV": -5.4, "upper_mark_eV": -0.3}, "C 2p": {"electrons_per_atom": 2.5, "centre_eV": -6.36, "lower_mark_eV": -10.0, "upper_mark_eV": -2.9}, "O 2p": {"electrons_per_atom": 4.7, "centre_eV": -4.89, "lower_mark_eV": -9.1, "upper_mark_eV": -2.3}}, "shares_within_0.3_eV_of_the_valence_band_top_percent": {"Co 3d": 85, "O 2p": 11, "C 2p": 3, "the rest": 1}, "shares_within_0.3_eV_of_the_conduction_band_bottom_percent": {"C 2p": 58, "Co 3d": 18, "O 2p": 10, "N 2p": 10, "the rest": 4}, "shares_of_the_highest_filled_state_percent": {"Co 3d": 86, "O 2p": 12, "C 2p": 1, "the rest": 1}, "shares_of_the_lowest_empty_state_percent": {"C 2p": 65, "N 2p": 20, "Co 3d": 9, "O 2p": 2, "the rest": 4}}, "structure": {"cell": {"a": 7.025, "b": 19.338, "c": 9.093}, "sites": [["N", "4e", 0, 0.25, 0.5105], ["H", "4e", 0, 0.25, 0.9305], ["H", "8h", 0, 0.1445, 0.5115], ["H", "8h", 0, 0.1387, 0.7896], ["H", "16j", 0.1967, 0.061, 0.4544], ["Co", "4c", 0.25, 0.25, 0.25], ["C", "4e", 0, 0.25, 0.8116], ["C", "8h", 0, 0.0688, 0.0484], ["C", "8h", 0, 0.143, 0.0976], ["C", "8h", 0, 0.1891, 0.5823], ["C", "8h", 0, 0.1881, 0.7337], ["C", "16j", 0.1713, 0.034, 0.0243], ["O", "4e", 0, 0.25, 0.3639], ["O", "16j", 0.1599, 0.1714, 0.1144]], "relaxed_in": "r²SCAN+rVV10", "starting_structure": "a measured one from the Crystallography Open Database"}, "ground_state": {"method": "r²SCAN+rVV10", "program": "our DFT code", "energy_above_hull_meV_per_atom": 253, "magnetic_order": "antiferromagnetic"}, "notes_on_the_results": {"notes": ["What a shell has below the lowest energy that is counted, as in the 2s bands of N, O and F, is left out, so its count can be short. That limit may run through a band here, so the marks and centres of N 2p, H 1s and C 2p may depend on it.", "The remaining notes are on the crystal's structure and ground state.", "Its volume ends 6% smaller than in the measured structure from which it began.", "In its magnetic order, a distortion shifts atoms by up to 0.03 Å, which is averaged out in the structure that is given."]}, "run_times": {"this_property": ["Our DFT code, r²SCAN+rVV10 single point with density of states (116 atoms, 4×4×4 k-mesh, 9×9×9 k-mesh for the density of states, spin-polarised): 31 min on 16 vCPUs (AMD EPYC)."]}}